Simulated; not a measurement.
{"material": "amorphous SiO₂/largely crystalline HfO₂ with an oxide layer of Ti", "family": "dipole layers between amorphous silica and largely crystalline hafnia", "design": {"dopant": "Ti", "codopant": null, "share": 50}, "added_cations_1e14_per_cm2": {"Ti": 7.26}, "method": "Learned potentials made this structure. NEP89 quenched the two films, and PET-MAD relaxed them, and then, with every mass set to 25 u, melted the middle of the stack at 5000 K, held it at 3200 K for 4.5 ps, cooled it to 1400 K in 9 ps and then to 100 K, and relaxed it. r²SCAN at 500 eV (PAW, Γ point, dipole correction) then relaxed it for up to 12 steps, towards 0.12 eV/Å. Atoms tagged 0 stayed where the potentials put them, and those tagged 2 moved as one body. The undoped stacks' and crystalline oxides' values were calculated beforehand in the DFT code, with the same PAW files. A threshold shift is the vacuum step of a blank, which is the same stack with a layer of HfO₂, less this stack's.", "check_against_measurements": "This method missed its check: for six elements, differences between mean shifts were 0.32 V off, where 0.25 was allowed and predicting no change gives 0.44. That supports a large change's direction, and not its size. The other quantities are unchecked. Measured with Ti alone, in other stacks: about +0.25 V for 1 nm of its oxide (Maeng et al., Applied Physics Letters 96, 082905, 2010).", "limits": "There is no silicon channel, gate metal or fixed charge, and the layer was put at the interface by hand. The potentials have no explicit long-range electrostatics. PET-MAD's energies favour large dipoles more than r²SCAN's do, so it probably exaggerates differences between layers. The slab's free faces can set its gap. The melt's height is fixed by an assumed volume for each oxide, which the added thickness mostly repeats.", "note": "This is one small glass. Its step scatters from glass to glass by 0.6 to 1.2 V, depending on the layer, so only the mean of many is a prediction. A state's shares are as the DFT code divides it among the atoms, and another division would give other shares.", "zero_of_the_shifts": "The blank only adds HfO₂ to HfO₂, which should shift nothing, yet its vacuum step lies 0.26 ± 0.05 V from that of the stack with no layer, for an unknown cause. So the zero of these shifts is unsure by about that much, and those from the blank were mostly more negative than the measured ones. This layer's mean shift is negative from the blank and positive from the stack with no layer, so the calculation doesn't show which way it moves a threshold.", "threshold_shift_of_all_cells_V": {"mean": -0.029, "standard_error": 0.062, "cells": 127, "mean_from_the_stack_with_no_layer": 0.234}, "r2SCAN": {"vacuum_step_hafnia_less_silica_eV": -0.543, "slab_gap_eV": 2.584, "highest_filled_state_shares": {"Si": 0.0, "O": 0.95, "Hf": 0.04, "Ti": 0.0}, "lowest_empty_state_shares": {"Si": 0.01, "O": 0.18, "Hf": 0.0, "Ti": 0.81}, "threshold_shift_V": -0.862, "largest_force_left_eV_per_angstrom": 0.088, "dopants": {"Ti": {"effective_coordination_number": 4.21, "oxygen_bond_angstrom": 1.849, "share_of_its_oxygens_on_Si": 0.43, "share_of_its_oxygens_on_Hf": 0.5}}, "Si_O_Si_bridges": 39, "oxygens_on_one_Si": 18, "O_O_bonds": 0}, "structure_from_the_learned_potentials": {"cell_angstrom": [10.5, 10.5, 29.0], "elements": "Si O Si O O Si Si O Si O O O O Si O Si O O O O Si O Si O O Si Si Si O O O O Si O O Si O O O Si O O O Si O Si O O O O O O O Si Si O O O O O O O Si Si Si O Si O O Si O O O Hf O O O Hf Hf O Hf O O O O O O O O O O Hf O O O Hf O O O Hf O O O O O Hf O O O Hf O Hf O Hf Hf O Hf O O O O O Hf Hf O Hf Hf O O O Hf O Hf Hf O O Hf O O O Hf O Hf Hf Ti O O O O Ti Ti O Ti O O Ti O O O O O Ti O O O O Ti Ti", "tags": "000011000110111111111010000111101010110101001101010011001110000000001100122111212212122122211111112122112221221221221211122211112212211221222111111111111111111111111111", "positions_angstrom": [[4.75, 7.036, 8.73], [2.42, 5.132, 5.984], [0.911, 1.338, 6.249], [9.968, 1.146, 5.48], [9.096, 8.434, 12.491], [7.198, 5.531, 9.355], [4.015, 5.354, 6.362], [6.361, 6.863, 8.94], [9.177, 10.267, 5.913], [1.667, 9.155, 9.509], [2.233, 1.147, 10.615], [8.077, 5.046, 8.083], [4.326, 7.38, 12.905], [3.602, 2.052, 10.475], [8.148, 5.884, 10.728], [3.52, 7.766, 11.565], [2.067, 7.073, 11.68], [0.668, 5.808, 17.867], [4.456, 1.126, 9.442], [4.215, 7.216, 10.222], [2.182, 4.688, 9.45], [4.184, 5.686, 7.971], [1.946, 10.066, 10.844], [8.884, 2.545, 8.195], [4.571, 6.675, 5.574], [6.017, 2.934, 6.337], [1.333, 4.062, 6.578], [8.238, 1.21, 10.926], [3.288, 9.351, 11.455], [7.917, 10.031, 15.476], [6.069, 5.35, 12.723], [9.097, 10.41, 7.553], [1.44, 5.632, 12.12], [2.568, 8.235, 5.593], [10.391, 9.962, 14.306], [8.727, 3.839, 7.222], [10.136, 7.566, 9.839], [7.008, 0.873, 9.885], [7.56, 3.459, 6.132], [10.237, 6.069, 16.522], [10.188, 4.301, 6.585], [7.035, 3.49, 15.762], [1.618, 2.688, 5.743], [0.97, 7.788, 8.946], [1.839, 6.33, 9.021], [9.869, 9.862, 12.77], [4.386, 8.223, 7.67], [3.364, 3.605, 9.985], [6.209, 0.022, 7.589], [9.589, 0.931, 10.016], [0.701, 8.116, 7.411], [10.209, 9.089, 5.393], [1.317, 4.648, 10.841], [5.498, 6.507, 13.684], [6.171, 10.5, 5.959], [0.667, 1.459, 7.849], [8.45, 4.321, 13.374], [6.39, 4.391, 10.126], [0.691, 9.906, 11.84], [5.818, 1.536, 5.498], [7.659, 10.104, 5.383], [1.819, 3.884, 8.1], [4.148, 8.184, 6.047], [5.887, 1.155, 8.699], [1.2, 8.951, 6.107], [4.926, 4.071, 5.945], [9.696, 1.158, 8.439], [5.078, 9.391, 5.458], [9.302, 7.358, 16.728], [4.626, 1.336, 13.357], [1.77, 10.483, 6.119], [5.759, 2.565, 7.908], [1.098, 7.803, 19.918], [4.181, 2.543, 23.192], [0.181, 9.547, 21.604], [1.445, 2.684, 18.087], [6.573, 0.814, 20.063], [7.817, 8.019, 17.997], [6.847, 7.793, 22.09], [7.834, 6.025, 18.58], [4.184, 6.042, 23.191], [3.038, 0.794, 23.614], [1.378, 0.731, 19.916], [5.48, 7.792, 23.562], [2.321, 5.124, 13.367], [0.183, 6.045, 21.604], [5.432, 9.546, 21.606], [5.884, 7.373, 17.404], [0.228, 4.293, 23.559], [7.957, 2.543, 21.801], [7.96, 6.044, 21.799], [2.583, 4.472, 18.386], [6.279, 7.832, 19.903], [6.665, 4.182, 19.95], [1.318, 4.397, 19.984], [5.614, 5.896, 19.264], [0.825, 10.37, 17.573], [2.858, 0.464, 16.195], [8.288, 4.294, 23.612], [10.159, 6.184, 19.623], [5.429, 2.545, 21.605], [3.039, 7.794, 23.613], [6.66, 9.822, 18.12], [3.674, 6.378, 18.313], [0.178, 2.542, 21.601], [9.433, 2.542, 23.189], [3.037, 4.294, 23.617], [4.695, 2.477, 14.51], [5.479, 4.292, 23.561], [9.436, 9.542, 23.192], [9.267, 0.761, 19.919], [9.432, 6.042, 23.189], [0.231, 0.794, 23.561], [4.924, 3.791, 15.982], [1.596, 4.294, 22.088], [2.709, 9.544, 21.802], [9.767, 0.25, 16.036], [5.432, 6.043, 21.604], [5.954, 0.357, 13.416], [9.343, 4.191, 19.41], [3.956, 2.769, 17.646], [8.29, 0.795, 23.616], [4.183, 9.544, 23.191], [6.846, 0.794, 22.091], [9.005, 9.84, 17.837], [0.048, 9.574, 19.399], [7.823, 4.007, 17.956], [9.557, 2.005, 15.138], [2.706, 2.544, 21.803], [2.71, 6.042, 21.802], [5.227, 2.634, 19.443], [5.479, 0.795, 23.563], [1.596, 0.793, 22.087], [5.286, 9.705, 19.532], [9.111, 2.11, 17.824], [7.958, 9.544, 21.808], [1.598, 7.794, 22.088], [5.827, 4.68, 17.605], [8.289, 7.791, 23.616], [0.23, 7.795, 23.56], [6.845, 4.294, 22.088], [4.737, 5.708, 14.917], [2.55, 0.977, 18.107], [10.45, 2.505, 19.466], [9.446, 7.061, 11.415], [8.683, 0.38, 12.272], [2.912, 4.664, 16.259], [6.702, 2.246, 18.112], [9.274, 4.719, 16.386], [7.335, 4.374, 11.819], [6.511, 9.503, 14.542], [0.77, 6.146, 15.291], [4.145, 7.761, 17.195], [5.002, 9.401, 15.609], [10.412, 6.016, 12.479], [7.898, 0.788, 18.63], [4.385, 2.052, 11.912], [3.407, 0.266, 13.638], [3.761, 9.173, 18.259], [4.076, 0.916, 19.5], [4.1, 4.336, 19.714], [2.564, 5.93, 15.014], [6.552, 7.67, 14.11], [2.945, 7.768, 15.639], [9.132, 7.978, 19.58], [7.914, 2.681, 11.466], [3.277, 9.72, 15.091], [8.647, 3.56, 14.966]]}, "structure_after_r2SCAN": {"cell_angstrom": [10.5, 10.5, 29.0], "elements": "Si O Si O O Si Si O Si O O O O Si O Si O O O O Si O Si O O Si Si Si O O O O Si O O Si O O O Si O O O Si O Si O O O O O O O Si Si O O O O O O O Si Si Si O Si O O Si O O O Hf O O O Hf Hf O Hf O O O O O O O O O O Hf O O O Hf O O O Hf O O O O O Hf O O O Hf O Hf O Hf Hf O Hf O O O O O Hf Hf O Hf Hf O O O Hf O Hf Hf O O Hf O O O Hf O Hf Hf Ti O O O O Ti Ti O Ti O O Ti O O O O O Ti O O O O Ti Ti", "tags": "000011000110111111111010000111101010110101001101010011001110000000001100122111212212122122211111112122112221221221221211122211112212211221222111111111111111111111111111", "positions_angstrom": [[4.75, 7.036, 8.73], [2.42, 5.132, 5.984], [0.911, 1.338, 6.249], [9.968, 1.146, 5.48], [8.968, 8.516, 12.36], [7.138, 5.491, 9.333], [4.015, 5.354, 6.362], [6.361, 6.863, 8.94], [9.177, 10.267, 5.913], [1.576, 9.192, 9.518], [2.191, 1.201, 10.564], [8.077, 5.046, 8.083], [4.071, 7.391, 12.844], [3.563, 2.11, 10.439], [8.017, 5.858, 10.728], [3.354, 7.794, 11.487], [1.888, 7.104, 11.546], [0.088, 6.208, 17.808], [4.447, 1.161, 9.445], [4.15, 7.275, 10.188], [2.142, 4.712, 9.436], [4.184, 5.686, 7.971], [1.853, 10.14, 10.836], [8.884, 2.545, 8.195], [4.571, 6.675, 5.574], [6.017, 2.934, 6.337], [1.333, 4.062, 6.578], [8.222, 1.308, 10.889], [3.164, 9.388, 11.455], [7.428, 9.878, 15.523], [5.868, 5.432, 12.695], [9.097, 10.41, 7.553], [1.245, 5.676, 12.025], [2.568, 8.235, 5.593], [10.168, 10.009, 14.261], [8.727, 3.839, 7.222], [10.083, 7.514, 9.751], [6.991, 0.907, 9.884], [7.56, 3.459, 6.132], [9.721, 6.443, 16.422], [10.188, 4.301, 6.585], [6.565, 3.806, 15.747], [1.618, 2.688, 5.743], [0.97, 7.788, 8.946], [1.847, 6.346, 8.99], [9.727, 9.927, 12.704], [4.386, 8.223, 7.67], [3.333, 3.671, 9.978], [6.209, 0.022, 7.589], [9.577, 0.947, 10.014], [0.701, 8.116, 7.411], [10.209, 9.089, 5.393], [1.204, 4.654, 10.774], [5.19, 6.532, 13.666], [6.171, 10.5, 5.959], [0.667, 1.459, 7.849], [8.147, 4.314, 13.433], [6.253, 4.398, 10.085], [0.596, 10.007, 11.841], [5.818, 1.536, 5.498], [7.659, 10.104, 5.383], [1.819, 3.884, 8.1], [4.148, 8.184, 6.047], [5.887, 1.155, 8.699], [1.2, 8.951, 6.107], [4.926, 4.071, 5.945], [9.696, 1.158, 8.439], [5.078, 9.391, 5.458], [8.867, 7.807, 16.6], [4.351, 1.506, 13.364], [1.77, 10.483, 6.119], [5.759, 2.565, 7.908], [0.402, 8.252, 19.841], [3.446, 2.983, 23.106], [-0.555, 9.987, 21.518], [0.8, 3.084, 17.97], [5.884, 1.26, 19.963], [7.245, 8.472, 17.768], [6.112, 8.233, 22.004], [7.323, 6.504, 18.431], [3.448, 6.482, 23.105], [2.302, 1.234, 23.528], [0.686, 1.184, 19.8], [4.745, 8.232, 23.476], [2.006, 5.228, 13.354], [-0.552, 6.485, 21.518], [4.696, 9.986, 21.52], [5.315, 7.76, 17.292], [-0.507, 4.733, 23.473], [7.222, 2.983, 21.715], [7.224, 6.484, 21.713], [1.925, 4.874, 18.306], [5.546, 8.233, 19.826], [5.997, 4.629, 19.85], [0.662, 4.76, 19.896], [4.925, 6.322, 19.169], [0.287, 10.61, 17.473], [2.282, 0.804, 16.068], [7.552, 4.734, 23.526], [9.439, 6.652, 19.519], [4.693, 2.985, 21.519], [2.304, 8.234, 23.527], [6.059, 10.25, 18.041], [3.061, 6.778, 18.195], [-0.558, 2.982, 21.515], [8.697, 2.982, 23.102], [2.301, 4.734, 23.531], [4.354, 2.633, 14.518], [4.743, 4.732, 23.475], [8.7, 9.982, 23.106], [8.587, 1.216, 19.844], [8.697, 6.482, 23.103], [-0.504, 1.234, 23.475], [4.442, 4.013, 15.983], [0.861, 4.734, 22.002], [1.974, 9.984, 21.716], [9.314, 0.221, 15.952], [4.696, 6.483, 21.518], [5.632, 0.473, 13.448], [8.682, 4.689, 19.442], [3.328, 3.107, 17.579], [7.554, 1.235, 23.53], [3.448, 9.984, 23.105], [6.111, 1.234, 22.004], [8.414, 10.316, 17.783], [-0.614, 10.0, 19.348], [7.21, 4.466, 17.951], [8.969, 2.015, 15.289], [1.971, 2.984, 21.717], [1.975, 6.482, 21.716], [4.556, 3.022, 19.366], [4.744, 1.235, 23.477], [0.86, 1.233, 22.001], [4.652, 10.104, 19.43], [8.424, 2.708, 17.88], [7.223, 9.984, 21.722], [0.862, 8.234, 22.002], [5.23, 5.109, 17.509], [7.554, 8.231, 23.53], [-0.505, 8.235, 23.474], [6.11, 4.734, 22.002], [4.338, 5.796, 14.847], [1.906, 1.378, 18.002], [9.81, 2.99, 19.401], [9.282, 7.119, 11.301], [8.568, 0.485, 12.253], [2.388, 4.981, 16.203], [6.003, 2.674, 17.999], [8.747, 5.1, 16.331], [7.138, 4.402, 11.824], [5.99, 9.546, 14.553], [0.264, 6.417, 15.184], [3.579, 8.143, 17.064], [4.397, 9.633, 15.505], [10.205, 6.037, 12.346], [7.251, 1.263, 18.558], [4.306, 2.19, 11.887], [3.027, 0.537, 13.521], [3.185, 9.544, 18.121], [3.397, 1.293, 19.397], [3.44, 4.747, 19.608], [2.064, 6.186, 14.943], [6.18, 7.728, 14.156], [2.426, 8.037, 15.477], [8.43, 8.462, 19.455], [7.97, 2.824, 11.327], [2.667, 10.046, 14.97], [8.22, 3.701, 15.096]]}, "run_times": ["melt and quench of 2 cells with the learned potential PET-MAD, 64 runs (168 atoms): 2,288 to 5,323 s each on 4 vCPUs (AMD EPYC, Intel Xeon).", "r²SCAN relaxation, 128 runs (168 atoms): 71 to 881 s each on 16 vCPUs (AMD EPYC, Intel Xeon).", "HSE06 single point, 4 runs (168 atoms): 429 to 846 s each on 16 vCPUs (AMD EPYC, Intel Xeon)."]}